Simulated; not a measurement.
{"formula": "YbSe", "space_group": "Fm-3m", "property": "the elastic constants, and the bulk, shear and Young's moduli", "method": {"name": "small strains, starting from the crystal as relaxed in LAK", "program": "VASP 6.6.1", "run_in": "LAK", "as_run": ["VASP strained the relaxed crystal, in LAK."], "in_general": "The cell is strained slightly along each independent direction, its atoms are relaxed, and the elastic constants are read from the stresses, in the ground state's own method and magnetic order. The moduli are Hill's means for a dense polycrystal at 0 K. They say how a perfect crystal gives at first, and nothing of when it yields or breaks. Our DFT code, VASP or ABINIT gives the forces and stresses, and our own scripts fit the constants to them. Outside our DFT code they also relax the atoms, and they correct VASP's stress for its cutoff."}, "notes": ["VASP strained the relaxed crystal, in LAK."], "structure": {"cell": {"a": 5.912}, "sites": [["Yb", "4a", 0, 0, 0], ["Se", "4b", 0.5, 0.5, 0.5]], "relaxed_in": "LAK", "starting_structure": "a measured one from the Crystallography Open Database"}, "values": {"bulk_modulus_in_GPa": 55, "shear_modulus_in_GPa": 42, "Young's_modulus_in_GPa": 100}, "notes_on_the_results": {"notes": ["Elastic constants in GPa (atoms relaxed under strains of about 2%): C₁₁ = 136, C₁₂ = 14.7, C₄₄ = 32.5.", "A polycrystal, by Hill's mean: bulk modulus 55.0 GPa, shear modulus 41.7 GPa, Young's modulus 99.9 GPa, Poisson's ratio 0.20."]}, "run_times": {"this_calculation": ["The learned potential PET-OMat, finite-difference Hessian to precondition DFT's relaxation, 2 runs (2 atoms): 1 s each on 4 vCPUs (AMD EPYC).", "VASP, LAK relaxation in a fixed cell for the elastic constants, 2 runs (2 atoms, 20×20×20 k-mesh, 1 step): 9.8 to 11 min each on 16 vCPUs.", "Together these used 5.4 vCPU-hours."]}}